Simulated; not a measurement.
{"formula": "ZnNiP2O7", "space_group": "P2_1/c", "property": "band gap and magnetic moments under pressure", "method": {"name": "r²SCAN+U (U = 2.4 eV on Ni), from cells of slightly less and more volume with the shape and atoms relaxed, at 0 K", "program": "dft", "known_error": "In our tests of r²SCAN on nine mostly stiff crystals without moments, the gap's dE/d ln V was on average 1.0 eV from the measured one and its dE/dP 7 meV per GPa, though a soft crystal's error per GPa can be many times that, and those tests say nothing of a magnet's slopes."}, "notes": ["The remaining notes are on the crystal's structure and ground state.", "In our tests on oxides of divalent Mn or Ni, the gap in r²SCAN with a U was mostly too narrow, by up to 1.8 eV.", "r²SCAN+U can choose the wrong magnetic order, or give one to a crystal that really has none."], "caution": "Some of these results are doubtful; see the notes after them.", "structure": {"cell": {"a": 6.955, "b": 8.29, "c": 9.008, "beta": 113.64}, "sites": [["Zn", "4e", 0.1956, 0.0559, 0.3187], ["Ni", "4e", 0.2709, 0.075, 0.8911], ["P", "4e", 0.0291, 0.726, 0.9676], ["P", "4e", 0.4403, 0.7297, 0.2589], ["O", "4e", 0.0225, 0.0905, 0.6573], ["O", "4e", 0.0552, 0.6106, 0.4], ["O", "4e", 0.1276, 0.2347, 0.4525], ["O", "4e", 0.2466, 0.6689, 0.1009], ["O", "4e", 0.3812, 0.2392, 0.2989], ["O", "4e", 0.3894, 0.613, 0.8164], ["O", "4e", 0.4786, 0.5921, 0.3802]], "relaxed_in": "r²SCAN+U (U = 2.4 eV on Ni)", "starting_structure": "a calculated one from the Materials Project"}, "values": {"gap_slope_with_pressure_meV_per_GPa": null, "gap_slope_with_log_volume_eV": null, "least_direct_gap_slope_with_log_volume_eV": null, "log_moment_slope_with_log_volume": 0.0, "hydrostatic_bulk_modulus_GPa": 129}, "ground_state": {"method": "r²SCAN+U", "program": "dft", "energy_above_hull_meV_per_atom": 0, "band_gap_eV": 4.32, "magnetic_order": "antiferromagnetic"}, "notes_on_the_results": {"notes": ["With 2% less and more volume (steps of 0.02 in ln V), and the shape and atoms relaxed, in the same magnetic order, the pressure changes by +2.69 and −2.45 GPa, which is a bulk modulus of 129 GPa. Each 1% of volume changes a by 0.24%, b by 0.34% and c by 0.34%, and the angles too.", "The r²SCAN+U gap changes by +97 meV when squeezed and by −108 meV when stretched. Those make no single slope. The squeezed side alone gives a dE/d ln V of −4.87 eV and the stretched side −5.40, and neither counts as a result.", "The least direct gap changes by +97 meV when squeezed and by −108 meV when stretched. Those make no single slope. The squeezed side alone gives a dE/d ln V of −4.83 eV and the stretched side −5.38, and neither counts as a result.", "The integral of the spin density's size, which is 0.18 μB per atom, changes by 0.00% when squeezed and by −0.01% when stretched, so d ln m/d ln V is 0.00."]}, "run_times": {"this_property": ["r²SCAN+U relaxation in a fixed cell, 7 runs (88 atoms, 48 k-points, spin-polarised): from 4.1 min (7 steps) to 7.0 min (6 steps) on 16 vCPUs (Intel Xeon), summing to 38 min.", "r²SCAN+U single point with band energies, 3 runs (88 atoms, 48 k-points, bands at 24 k-points, spin-polarised): 2.0 to 3.4 min each on 16 vCPUs (Intel Xeon), summing to 8.3 min.", "Together these used 12 vCPU-hours."]}}